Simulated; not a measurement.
{"formula": "TiW7", "space_group": "Im-3m", "property": "dilute substitutional solute", "of": {"solute": "Si"}, "method": {"name": "r²SCAN supercell, relaxed in a fixed cell and corrected for its strain", "program": "dft", "known_error": "In pure non-magnetic metals, plain r²SCAN missed 22 measured heats of solution by 0.13 eV on average and up to 0.5, 32 changes of volume by 0.6 Å³ and up to 3.8, with transition metals' the worst, and 18 bindings with a vacancy by 0.07 eV and up to 0.2, and all three heats at saturation were 0.3 to 0.7 eV too high; no compound was checked."}, "notes": ["One atom of Si took the place of one of W or Ti in a supercell of 64 atoms that repeats every 11.0 Å, and the atoms were relaxed in the fixed cell. Each of three unlike sites was calculated.", "An element's sites are numbered in the order in which the structure lists them.", "The values leave out spin–orbit coupling."], "structure": {"cell": {"a": 6.325}, "sites": [["Ti", "2a", 0, 0, 0], ["W", "6b", 0, 0.5, 0.5], ["W", "8c", 0.25, 0.25, 0.25]], "relaxed_in": "r²SCAN", "starting_structure": "an ordered model of a disordered alloy, made by putting other elements into a structure from the Materials Project or the Crystallography Open Database and relaxing it with the learned potential PET-OMat"}, "values": {"replaces": "W", "site": ["W", "8c", 0.25, 0.25, 0.25], "heat_of_solution_from_its_element_eV": 0.36, "chemical_potential_of_the_replaced_atom_for_that_heat_from_its_element_eV": -0.02, "heat_of_solution_at_saturation_eV": 1.93, "change_of_volume_Å3_per_solute_atom": -2.4, "strongest_binding_with_a_neighbouring_vacancy_eV": null, "that_vacancy_is_of": null}, "ground_state": {"method": "r²SCAN", "program": "dft", "energy_above_hull_meV_per_atom": 7, "magnetic_order": "none"}, "notes_on_the_results": {"notes": ["Its heat of solution on W2 is 0.36 eV, counted from Si (space group Fd-3m). That is for the growth of the host that favours the solute most, with a chemical potential, counted from the element at 0 K, of −0.02 eV for W, in equilibrium with solid TiW₅ (structure by analogy) and solid TiW₈ from OQMD. The heat would be 0.76 eV on W1 and 1.08 eV on Ti, in the growth that favours each. At saturation the heat on W2 is 1.93 eV, with chemical potentials, counted from the elements at 0 K, of −1.57 eV for Si and −0.02 eV for W, in equilibrium with solid TiW₅ (structure by analogy), solid TiW₈ from OQMD and solid Ti₅Si₃ from the Materials Project. That heat depends on how stable solid TiW₅ and solid TiW₈ really are, for which only a predicted structure was used. The higher the heat at saturation, the less dissolves.", "With the Si on W2, relaxing moves the nearest atoms: 2 Ti by under 0.01 Å; 12 W by 0.02 Å inwards on average. The Si stays on the site, and as nearest neighbours has 2 Ti at 2.74 Å and 12 W at 2.74 to 3.13 Å. By the cell's stress and the host's bulk modulus, each atom of Si would shrink the crystal by 2.4 Å³, or 15% of a mean atom's volume. This state has no moments, and no run started with one on the solute.", "On W1 the Si would change the volume by −3.0 Å³, and has 12 W at 2.74 to 3.13 Å and 2 Ti at 3.11 Å. On Ti it would change the volume by −2.5 Å³, and has 14 W at 2.73 to 3.14 Å.", "No binding energy with a vacancy is given, since the vacancy's lowest form, alone or beside the solute, isn't settled.", "No site between the atoms was calculated. Each cell was relaxed again after the Si had been pushed 0.3 Å off its place, so that no symmetry could hold it. That gained no more than 0.02 eV. A lower form may still have been missed. Zero-point motion and the entropy of vibrations are left out.", "The remaining notes are on the crystal's structure and ground state.", "The crystal lies 7 meV per atom above another structure of this formula, one from OQMD in space group P4/mmm."]}, "run_times": {"this_property": ["Choice of a supercell: 2 s on 16 vCPUs (AMD EPYC).", "r²SCAN single point, 3 runs (8 atoms, 12×12×12 k-mesh): 10 to 13 s each on 4 vCPUs (AMD EPYC), summing to 36 s.", "r²SCAN single point, 6 runs (64 atoms): from 31 s (3×3×3 k-mesh, spin-polarised) to 1.8 min (6×6×6 k-mesh) on 16 vCPUs (AMD EPYC), summing to 7.2 min.", "r²SCAN relaxation in a fixed cell, 9 runs (64 atoms, 3×3×3 k-mesh): from 23 s (4 steps) to 2.9 min (5 steps) on 16 vCPUs, summing to 11 min.", "Together these used 4.9 vCPU-hours.", "Its runs, timed or not, include those on the perfect crystal, but not any shared ones behind its elements' energies and its competing phases."]}}